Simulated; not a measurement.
{"formula": "LaMg2H7", "space_group": "P4_12_12", "property": "Raman spectrum", "method": {"name": "harmonic modes at Γ, from force constants, Born charges and Raman tensors by perturbation theory in r²SCAN, with Placzek's formula for a powder's areas at 532 nm and 300 K, off resonance", "program": "The DFT code, with our own scripts for the modes, their symmetries and their areas", "known_error": "In our tests on 40 insulators, half of 110 measured Raman lines were met within 1.4%, and nine in ten within 7%; the line of largest area was the one that is measured strongest in 8 of 10 crystals (whose spectra we took from memory), and no efficiency was set against a measured one."}, "notes": ["Strongest means of largest area. Widths aren't calculated, and a narrow line may stand taller.", "Only a few kinds of bond are examined in naming a mode's motion, so it may also stretch others.", "Polar modes are given at their transverse frequencies, with only the Raman area that is scattered within about 15 cm⁻¹ of those. Their longitudinal and oblique waves scatter at other frequencies, and are left out of the lines, the total and the shares.", "Stability away from Γ wasn't calculated.", "The remaining notes are on the crystal's structure and ground state.", "The gap in r²SCAN is typically 20 to 30% too narrow, by our tests."], "values": {"lines_allowed_by_symmetry": 73, "strongest_line_cm-1": 615, "strongest_line_percent_of_area": 19, "strongest_line_efficiency_1e-9_per_cm_per_sr": 230, "total_efficiency_1e-9_per_cm_per_sr": 1200, "lines": [{"frequency_cm-1": 90, "symmetry": "A1", "area_percent_of_strongest": "<1", "kinetic_energy_and_motion": "La 91%"}, {"frequency_cm-1": 90, "symmetry": "B1", "area_percent_of_strongest": "<1", "kinetic_energy_and_motion": "La 86%"}, {"frequency_cm-1": 114, "symmetry": "B2", "area_percent_of_strongest": "<1", "kinetic_energy_and_motion": "La 81%, Mg 17%"}, {"frequency_cm-1": 118, "symmetry": "E", "area_percent_of_strongest": 2, "kinetic_energy_and_motion": "La 94%"}, {"frequency_cm-1": 132, "symmetry": "B1", "area_percent_of_strongest": 4, "kinetic_energy_and_motion": "Mg 79%"}, {"frequency_cm-1": 136, "symmetry": "E", "area_percent_of_strongest": "<1", "kinetic_energy_and_motion": "La 93%"}, {"frequency_cm-1": 140, "symmetry": "B1", "area_percent_of_strongest": "<1", "kinetic_energy_and_motion": "La 96%"}, {"frequency_cm-1": 166, "symmetry": "E", "area_percent_of_strongest": 5, "kinetic_energy_and_motion": "Mg 95%"}, {"frequency_cm-1": 174, "symmetry": "A1", "area_percent_of_strongest": 11, "kinetic_energy_and_motion": "Mg 92%"}, {"frequency_cm-1": 174, "symmetry": "E", "area_percent_of_strongest": "<1", "kinetic_energy_and_motion": "Mg 77%, La 22%"}, {"frequency_cm-1": 177, "symmetry": "A1", "area_percent_of_strongest": 2, "kinetic_energy_and_motion": "Mg 98%"}, {"frequency_cm-1": 183, "symmetry": "B1", "area_percent_of_strongest": 2, "kinetic_energy_and_motion": "Mg 92%"}, {"frequency_cm-1": 221, "symmetry": "E", "area_percent_of_strongest": 2, "kinetic_energy_and_motion": "Mg 95%"}, {"frequency_cm-1": 231, "symmetry": "B1", "area_percent_of_strongest": "<1", "kinetic_energy_and_motion": "Mg 97%"}, {"frequency_cm-1": 241, "symmetry": "B2", "area_percent_of_strongest": "<1", "kinetic_energy_and_motion": "Mg 85%"}, {"frequency_cm-1": 248, "symmetry": "E", "area_percent_of_strongest": "<1", "kinetic_energy_and_motion": "Mg 92%"}, {"frequency_cm-1": 260, "symmetry": "B2", "area_percent_of_strongest": "<1", "kinetic_energy_and_motion": "Mg 94%"}, {"frequency_cm-1": 266, "symmetry": "E", "area_percent_of_strongest": 2, "kinetic_energy_and_motion": "Mg 92%"}, {"frequency_cm-1": 284, "symmetry": "A1", "area_percent_of_strongest": 7, "kinetic_energy_and_motion": "Mg 97%"}, {"frequency_cm-1": 298, "symmetry": "E", "area_percent_of_strongest": "<1", "kinetic_energy_and_motion": "Mg 98%"}, {"frequency_cm-1": 345, "symmetry": "B2", "area_percent_of_strongest": 3, "kinetic_energy_and_motion": "Mg 98%"}, {"frequency_cm-1": 410, "symmetry": "B1", "area_percent_of_strongest": 8, "kinetic_energy_and_motion": "H 88%"}, {"frequency_cm-1": 536, "symmetry": "A1", "area_percent_of_strongest": 20, "kinetic_energy_and_motion": "H 99%; stretches Mg–H"}, {"frequency_cm-1": 538, "symmetry": "E", "area_percent_of_strongest": 1, "kinetic_energy_and_motion": "H 98%"}, {"frequency_cm-1": 592, "symmetry": "B1", "area_percent_of_strongest": 19, "kinetic_energy_and_motion": "H 99%; stretches Mg–H"}, {"frequency_cm-1": 599, "symmetry": "E", "area_percent_of_strongest": 2, "kinetic_energy_and_motion": "H 98%"}, {"frequency_cm-1": 615, "symmetry": "A1", "area_percent_of_strongest": 100, "kinetic_energy_and_motion": "H 97%"}, {"frequency_cm-1": 674, "symmetry": "E", "area_percent_of_strongest": "<1", "kinetic_energy_and_motion": "H 98%"}, {"frequency_cm-1": 694, "symmetry": "E", "area_percent_of_strongest": "<1", "kinetic_energy_and_motion": "H 98%; stretches Mg–H"}, {"frequency_cm-1": 696, "symmetry": "B2", "area_percent_of_strongest": 8, "kinetic_energy_and_motion": "H 98%"}, {"frequency_cm-1": 720, "symmetry": "B1", "area_percent_of_strongest": 6, "kinetic_energy_and_motion": "H 99%; stretches Mg–H"}, {"frequency_cm-1": 743, "symmetry": "E", "area_percent_of_strongest": "<1", "kinetic_energy_and_motion": "H 99%"}, {"frequency_cm-1": 749, "symmetry": "B2", "area_percent_of_strongest": 1, "kinetic_energy_and_motion": "H 99%"}, {"frequency_cm-1": 764, "symmetry": "A1", "area_percent_of_strongest": 9, "kinetic_energy_and_motion": "H 100%"}, {"frequency_cm-1": 776, "symmetry": "E", "area_percent_of_strongest": 4, "kinetic_energy_and_motion": "H 99%; stretches Mg–H"}, {"frequency_cm-1": 802, "symmetry": "B1", "area_percent_of_strongest": 15, "kinetic_energy_and_motion": "H 100%; stretches Mg–H"}, {"frequency_cm-1": 811, "symmetry": "B2", "area_percent_of_strongest": "<1", "kinetic_energy_and_motion": "H 99%; stretches Mg–H"}, {"frequency_cm-1": 823, "symmetry": "E", "area_percent_of_strongest": 3, "kinetic_energy_and_motion": "H 99%; stretches Mg–H"}, {"frequency_cm-1": 846, "symmetry": "A1", "area_percent_of_strongest": 6, "kinetic_energy_and_motion": "H 100%"}, {"frequency_cm-1": 876, "symmetry": "E", "area_percent_of_strongest": 12, "kinetic_energy_and_motion": "H 99%; stretches Mg–H"}, {"frequency_cm-1": 914, "symmetry": "E", "area_percent_of_strongest": 31, "kinetic_energy_and_motion": "H 100%"}, {"frequency_cm-1": 935, "symmetry": "B1", "area_percent_of_strongest": "<1", "kinetic_energy_and_motion": "H 100%"}, {"frequency_cm-1": 945, "symmetry": "A1", "area_percent_of_strongest": 25, "kinetic_energy_and_motion": "H 100%"}, {"frequency_cm-1": 955, "symmetry": "E", "area_percent_of_strongest": 3, "kinetic_energy_and_motion": "H 100%"}, {"frequency_cm-1": 966, "symmetry": "B2", "area_percent_of_strongest": "<1", "kinetic_energy_and_motion": "H 99%; stretches Mg–H"}, {"frequency_cm-1": 984, "symmetry": "E", "area_percent_of_strongest": 3, "kinetic_energy_and_motion": "H 99%; stretches Mg–H"}, {"frequency_cm-1": 988, "symmetry": "B1", "area_percent_of_strongest": "<1", "kinetic_energy_and_motion": "H 100%"}, {"frequency_cm-1": 993, "symmetry": "B2", "area_percent_of_strongest": 7, "kinetic_energy_and_motion": "H 99%"}, {"frequency_cm-1": 1007, "symmetry": "A1", "area_percent_of_strongest": "<1", "kinetic_energy_and_motion": "H 99%; stretches Mg–H"}, {"frequency_cm-1": 1016, "symmetry": "E", "area_percent_of_strongest": 4, "kinetic_energy_and_motion": "H 100%; stretches Mg–H"}, {"frequency_cm-1": 1024, "symmetry": "B2", "area_percent_of_strongest": "<1", "kinetic_energy_and_motion": "H 99%; stretches Mg–H"}, {"frequency_cm-1": 1036, "symmetry": "E", "area_percent_of_strongest": 3, "kinetic_energy_and_motion": "H 100%"}, {"frequency_cm-1": 1045, "symmetry": "B1", "area_percent_of_strongest": "<1", "kinetic_energy_and_motion": "H 100%; stretches Mg–H"}, {"frequency_cm-1": 1053, "symmetry": "A1", "area_percent_of_strongest": 12, "kinetic_energy_and_motion": "H 100%"}, {"frequency_cm-1": 1090, "symmetry": "E", "area_percent_of_strongest": 6, "kinetic_energy_and_motion": "H 99%; stretches Mg–H"}, {"frequency_cm-1": 1092, "symmetry": "B1", "area_percent_of_strongest": 5, "kinetic_energy_and_motion": "H 99%; stretches Mg–H"}, {"frequency_cm-1": 1096, "symmetry": "E", "area_percent_of_strongest": 2, "kinetic_energy_and_motion": "H 100%; stretches Mg–H"}, {"frequency_cm-1": 1106, "symmetry": "A1", "area_percent_of_strongest": 23, "kinetic_energy_and_motion": "H 99%; stretches Mg–H"}, {"frequency_cm-1": 1116, "symmetry": "B2", "area_percent_of_strongest": 3, "kinetic_energy_and_motion": "H 100%"}, {"frequency_cm-1": 1128, "symmetry": "E", "area_percent_of_strongest": 22, "kinetic_energy_and_motion": "H 99%; stretches Mg–H"}, {"frequency_cm-1": 1167, "symmetry": "E", "area_percent_of_strongest": "<1", "kinetic_energy_and_motion": "H 100%; stretches Mg–H"}, {"frequency_cm-1": 1175, "symmetry": "B1", "area_percent_of_strongest": 11, "kinetic_energy_and_motion": "H 99%; stretches Mg–H"}, {"frequency_cm-1": 1177, "symmetry": "B2", "area_percent_of_strongest": 1, "kinetic_energy_and_motion": "H 100%; stretches Mg–H"}, {"frequency_cm-1": 1200, "symmetry": "A1", "area_percent_of_strongest": 33, "kinetic_energy_and_motion": "H 100%; stretches Mg–H"}, {"frequency_cm-1": 1213, "symmetry": "B1", "area_percent_of_strongest": "<1", "kinetic_energy_and_motion": "H 100%; stretches Mg–H"}, {"frequency_cm-1": 1222, "symmetry": "B2", "area_percent_of_strongest": "<1", "kinetic_energy_and_motion": "H 100%"}, {"frequency_cm-1": 1240, "symmetry": "E", "area_percent_of_strongest": 4, "kinetic_energy_and_motion": "H 100%; stretches Mg–H"}, {"frequency_cm-1": 1244, "symmetry": "E", "area_percent_of_strongest": 9, "kinetic_energy_and_motion": "H 99%; stretches Mg–H"}, {"frequency_cm-1": 1262, "symmetry": "B2", "area_percent_of_strongest": 18, "kinetic_energy_and_motion": "H 100%; stretches Mg–H"}, {"frequency_cm-1": 1264, "symmetry": "E", "area_percent_of_strongest": 3, "kinetic_energy_and_motion": "H 99%; stretches Mg–H"}, {"frequency_cm-1": 1305, "symmetry": "A1", "area_percent_of_strongest": 20, "kinetic_energy_and_motion": "H 100%; stretches Mg–H"}, {"frequency_cm-1": 1308, "symmetry": "B1", "area_percent_of_strongest": 7, "kinetic_energy_and_motion": "H 100%; stretches Mg–H"}, {"frequency_cm-1": 1320, "symmetry": "E", "area_percent_of_strongest": 1, "kinetic_energy_and_motion": "H 100%; stretches Mg–H"}], "optical_modes_by_where_symmetry_allows_them": {"Raman": "14A1 + 16B1 + 14B2", "infrared": "15A2", "Raman and infrared": "29E"}, "mean_electronic_permittivity": 5.47}, "structure": {"cell": {"a": 6.334, "c": 9.542}, "sites": [["La", "4a", 0.2285, 0.2285, 0], ["Mg", "8b", 0.023, 0.7375, 0.8993], ["H", "4a", 0.7404, 0.7404, 0], ["H", "8b", 0.0337, 0.9684, 0.3793], ["H", "8b", 0.0635, 0.434, 0.8229], ["H", "8b", 0.1655, 0.699, 0.5059]], "relaxed_in": "r²SCAN", "starting_structure": "a calculated one from the Materials Project"}, "ground_state": {"method": "r²SCAN", "program": "dft", "energy_above_hull_meV_per_atom": 0, "magnetic_order": "none"}, "notes_on_the_results": {"notes": ["In the vibration at 615 cm⁻¹, with the largest move of an atom taken as 0.1 Å, the first-order changes of length include −0.03 to +0.03 Å for Mg–H (1.91 to 2.07 Å long, and changing most at 2.03) and −0.04 to +0.05 Å for La–H (2.37 to 2.54 Å long, and changing most at 2.37).", "For the three strongest lines, the sites with at least 15% of the kinetic energy are: H2 (75%) in the A1 line at 615 cm⁻¹; H3 (53%), H4 (30%) and H2 (16%) in the A1 line at 1200 cm⁻¹; H3 (55%), H4 (24%) and H2 (18%) in the E line at 914 cm⁻¹. An element's sites are numbered in the structure's order."]}, "run_times": {"this_property": ["r²SCAN DFPT Γ-point phonons, permittivity and Born charges with their ground state (40 atoms, 36 k-points, further k-points of its own for the field's response): 85 s on 16 vCPUs (AMD EPYC).", "r²SCAN DFPT Raman tensors and χ⁽²⁾ with their ground state (40 atoms, 18 k-points, 100-point k-mesh for the density and further k-points of its own for the field's response): 1.7 min on 16 vCPUs (AMD EPYC).", "Together these used 49 vCPU-minutes."]}}